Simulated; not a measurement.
{"formula": "Ni2Pt6Ga", "space_group": "P4_2/mnm", "property": "magnetic ground state among collinear orders", "method": {"name": "r²SCAN", "program": "dft", "known_error": "On metals of V to Ni other than oxides and halides in our tests, it told rightly whether a magnet has a net moment or is an antiferromagnet in 82 of 96, made strong magnets' net moments 14% too large on average, and gave moments to 13 of 22 that have no magnetic order. Its competing phases and elements may have used any of our builds. Put on one zero, their energies agreed within 0.13 meV per atom in nine of ten, but about one magnetic run in fifty ended in another state."}, "notes": ["The moments are spins alone, and a site's is that within a sphere whose radius is about 0.4 of its atom's shortest bond.", "A label such as Pt1 counts that element's sites, in the structure's order.", "The values with spin–orbit coupling rest on a further run, with no atom moved and the spins started along c. All the others leave it out.", "Moments that are too large can reverse the polarisation's sign, as they do in iron.", "In our tests r²SCAN made most magnetic metals' net moments too large, a few by over half. A weak moment can be several times too large, and even a large one may not be real."], "caution": "Some of these results are doubtful; see the notes after them.", "values": {"magnetic_order": "ferromagnetic", "kind_of_order_is_decided_in_this_method": true, "net_moment_μB_per_formula_unit": 2.43, "magnetisation_T": 0.22, "site_moments_μB": {"Ni": 0.92, "Pt1": 0.11, "Pt2": 0.15}, "spin_polarisation_at_fermi_level_percent": -30, "with_spin_orbit": {"sizes_of_spin_moments_μB": {"Ni": 0.88, "Pt": 0.13}, "net_spin_moment_μB_per_formula_unit": 2.37}, "without_it_on_the_same_k_points": {"sizes_of_spin_moments_μB": {"Ni": 0.92, "Pt": 0.14}, "net_spin_moment_μB_per_formula_unit": 2.5}, "list_of_orders": [{"order": "parallel spins", "energy_meV_per_magnetic_atom": 0}, {"order": "spins opposed in none of the Ni–Ni pairs at 3.92 Å, none at 4.11 Å, half at 4.62 Å and all at 5.92 Å", "energy_meV_per_magnetic_atom": 12.9}, {"order": "spins opposed in none of the Ni–Ni pairs at 3.92 Å, all at 4.11 Å, half at 4.62 Å and none at 5.92 Å", "energy_meV_per_magnetic_atom": 24}, {"order": "spins opposed in all of the Ni–Ni pairs at 3.92 Å, all at 4.11 Å, half at 4.62 Å and none at 5.92 Å", "energy_meV_per_magnetic_atom": 27}]}, "structure": {"cell": {"a": 8.062, "c": 3.917}, "sites": [["Ni", "4f", 0.3199, 0.3199, 0], ["Pt", "4g", 0.3529, 0.6471, 0], ["Pt", "8i", 0.0085, 0.675, 0], ["Ga", "2a", 0, 0, 0]], "relaxed_in": "r²SCAN", "starting_structure": "a calculated one from the Alexandria database"}, "ground_state": {"method": "r²SCAN", "program": "dft", "energy_above_hull_meV_per_atom": 18}, "notes_on_the_results": {"notes": ["By their coarse meshes of k-points, the list's energies can be several meV off.", "The polarisation is averaged over about 0.1 eV, and is negative since it favours the minority spin.", "This is the lowest state found from 13 collinear starts. The list's distances and energies, per Ni, are from rougher runs with fewer k-points, on the structure relaxed from parallel spins. With the two compared states relaxed and with the full k-points, the best other state lies 6.0 meV per Ni higher. The list leaves out further states, from +28 up."]}}